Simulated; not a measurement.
{"formula": "TiS3", "space_group": "P2_1/m", "property": "relaxed structure and ground state", "method": {"name": "revPBE+D3", "program": "dft", "in_general": "The crystal is relaxed with density functional theory in a plane-wave PAW code, using revPBE+D3, with spin. That is revPBE, a GGA functional, with the D3(BJ) correction for dispersion forces. DFT starts from a learned potential's guess (PET-MAD or PET-OMat) where that lies near the starting structure, and from the starting structure too where the guess goes far. A few collinear magnetic orders are tried wherever a moment survives, and the relaxation keeps the starting symmetry unless such an order lowers it. All this is at 0 K, for perfectly ordered crystals, without zero-point energy, spin–orbit coupling or a Hubbard U."}, "values": {"volume_Å3_per_atom": 17.08, "density_g_per_cm3": 3.5, "formation_energy_eV_per_atom": -1.085, "band_gap_eV": 0.17, "least_direct_gap_eV": 0.29, "magnetic_order": "none"}, "structure": {"cell": {"a": 4.845, "b": 3.349, "c": 8.493, "beta": 97.47}, "sites": [["Ti", "2e", 0.2143, 0.25, 0.3416], ["S", "2e", 0.0437, 0.25, 0.8294], ["S", "2e", 0.6223, 0.25, 0.84], ["S", "2e", 0.7369, 0.25, 0.4467]], "relaxed_in": "revPBE+D3", "starting_structure": "a measured one from the Crystallography Open Database", "before_relaxation": {"space_group": "P2_1/m", "cell": {"a": 4.948, "b": 3.379, "c": 8.748, "beta": 97.62}, "sites": [["Ti", "2e", 0.2128, 0.25, 0.349], ["S", "2e", 0.0386, 0.25, 0.8236], ["S", "2e", 0.6117, 0.25, 0.827], ["S", "2e", 0.7399, 0.25, 0.4486]]}}, "measured": ["Measured at 293 K: a = 4.948 Å, b = 3.379 Å, c = 8.748 Å and β = 97.62° (Lipatov et al., Nanoscale, 2015; COD 1520546). The relaxed volume is 5.8% smaller. In the measured cell, the relaxed fractional coordinates put every atom within 0.12 Å of its measured place."], "notes_on_the_results": {"notes": ["Relaxed TiS₃: space group P2_1/m, 8 atoms in the primitive cell, 17.08 Å³ per atom, 3.50 g/cm³", "Neighbours: Ti has 8 S at 2.45 to 2.59 Å. S1 has 1 S at 2.06 Å and 2 Ti at 2.45 Å. S2 has 1 S at 2.06 Å and 2 Ti at 2.48 Å. S3 has 4 Ti (2 at 2.45, 1 at 2.57 and 1 at 2.59 Å). The shortest Ti–Ti distance is 3.35 Å.", "The strongest bonds, judged by their lengths, form layers, and the shortest contact between those is S–S at 3.42 Å.", "Formation energy: −1.085 eV per atom, from ω-Ti (space group P6/mmm; revPBE+D3 puts this form 19 meV per atom lower than hcp Ti) and orthorhombic S₈ (space group Fddd).", "Magnetism: no moments. No lower state came from starting with parallel or opposed spins.", "Band gap (revPBE+D3): 0.17 eV, indirect, from a point near k = (0.1, 0, 0) to the zone-boundary point k = (0, 0, 0.5). The least direct gap is 0.29 eV, at a point near k = (0.04, 0, −0.27). Here k is in the reciprocal axes of the conventional cell."]}, "run_times": {"this_calculation": ["revPBE+D3 single point, 5 runs (8 atoms): from 3 s (80 k-points, light settings) to 5 s (80 k-points, spin-polarised, light settings) on 4 vCPUs (AMD EPYC), summing to 21 s.", "revPBE+D3 relaxation, 2 runs (8 atoms): 7 s (150 k-points, 5 steps) and 9 s (126 k-points, 9 steps) on 4 vCPUs (AMD EPYC).", "revPBE+D3 relaxation (8 atoms, 288 k-points, 5 steps): 6 s on 16 vCPUs (Intel Xeon).", "revPBE+D3 single point with band energies, 2 runs (8 atoms, 168 k-points): 4 s (bands at 38 k-points) and 7 s (bands at 267 k-points) on 4 vCPUs (AMD EPYC).", "s-dftd3, D3 dispersion energies at several volumes (8 atoms): 1 s on 4 vCPUs (AMD EPYC).", "Together these used 4.9 vCPU-minutes."]}}